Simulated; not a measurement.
{"formula": "W3CoB3", "space_group": "Cmcm", "property": "Bader charges", "method": {"name": "r²SCAN, with Bader's analysis of the density", "program": "our DFT code", "known_error": "In our tests on over 100 crystals, our DFT code's and VASP's mean charges of an element differed by 0.01 e in the median, and by about 0.3 e at most, in perchlorates, where our DFT code's match a calculation with all the electrons."}, "notes": ["Sites are numbered by element in the order of the structure's list, and are given only where an element's atoms differ by 0.05 e or more.", "A Bader charge is not an oxidation state: in a salt it's usually smaller, and in an alloy it also counts how the atoms share the space.", "Our own script averages the atoms' charges, and gives any maximum of the density on a bond between two like atoms of a non-metal or metalloid to those atoms.", "Electrons between the atoms, as in an electride, count as an atom's unless the density has a maximum there.", "The values leave out spin–orbit coupling."], "values": {"mean_charges_e": {"W": 0.88, "Co": -0.26, "B": -0.79}, "charges_of_unlike_sites_e": {"B1": -0.92, "B2": -0.73}, "mean_basin_volumes_Å3": {"W": 12.7, "Co": 9.7, "B": 7.9}}, "structure": {"cell": {"a": 3.167, "b": 8.412, "c": 10.727}, "sites": [["W", "4c", 0, 0.0013, 0.25], ["W", "8f", 0, 0.2885, 0.1064], ["Co", "4a", 0, 0, 0], ["B", "4c", 0, 0.7083, 0.25], ["B", "8f", 0, 0.4153, 0.6023]], "relaxed_in": "r²SCAN", "starting_structure": "a measured one from the Crystallography Open Database"}, "ground_state": {"method": "r²SCAN", "program": "our DFT code", "energy_above_hull_meV_per_atom": 0, "magnetic_order": "none"}, "run_times": {"this_property": ["Our DFT code, r²SCAN single point with Bader charges (14 atoms, 648 k-points): 13 s on 16 vCPUs (AMD EPYC)."]}}